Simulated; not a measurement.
{"formula": "Y2ScIn3Se6", "space_group": "C2/m", "property": "Bader charges", "method": {"name": "r²SCAN+rVV10, with Bader's analysis of the density", "program": "our DFT code", "known_error": "In our tests on over 100 crystals, our DFT code's and VASP's mean charges of an element differed by 0.01 e in the median, and by about 0.3 e at most, in perchlorates, where our DFT code's match a calculation with all the electrons."}, "notes": ["A Bader charge is not an oxidation state: in a salt it's usually smaller, and in an alloy it also counts how the atoms share the space.", "Our own script averages the atoms' charges, and gives any maximum of the density on a bond between two like atoms of a non-metal or metalloid to those atoms."], "caution": "The crystal's structure or ground state is in some doubt; see the notes after the results.", "structure": {"cell": {"a": 7, "b": 12.108, "c": 7.991, "beta": 106.92}, "sites": [["Y", "4g", 0, 0.3336, 0], ["Sc", "2a", 0, 0, 0], ["In", "2d", 0, 0.5, 0.5], ["In", "4h", 0, 0.1699, 0.5], ["Se", "4i", 0.251, 0, 0.7898], ["Se", "8j", 0.2286, 0.1601, 0.2053]], "relaxed_in": "r²SCAN+rVV10", "starting_structure": "a calculated one from the Alexandria database"}, "values": {"mean_charges_e": {"Y": 1.93, "Sc": 1.79, "In": 0.65, "Se": -1.27}, "mean_basin_volumes_Å3": {"Y": 15.2, "Sc": 11.1, "In": 27.9, "Se": 33.1}}, "ground_state": {"method": "r²SCAN+rVV10", "program": "our DFT code", "energy_above_hull_meV_per_atom": 39, "magnetic_order": "none"}, "notes_on_the_results": {"notes": ["The remaining notes are on the crystal's structure and ground state.", "At its size, the gap in r²SCAN+rVV10 is typically 20 to 40% too narrow, by our tests, and can be under half the real one."]}, "run_times": {"this_property": ["Our DFT code, r²SCAN+rVV10 single point with Bader charges (12 atoms, 108 k-points): 14 s on 16 vCPUs (AMD EPYC)."]}}